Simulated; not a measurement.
{"formula": "NiV2O6·4H2O", "space_group": "C2/c", "property": "orbital make-up of the electronic states", "method": {"name": "r²SCAN+U (U = 2.4 eV on Ni and 1 eV on V), with Löwdin's projections of the states", "program": "our DFT code", "known_error": "In our tests on eleven compounds of Cr to Ni, VASP's U, which acts on other orbitals than our DFT code's, gave the d states 1 to 9 points more of the valence edge, in one made the lowest empty state another band's, and moved the d states' centre up by up to 0.4 eV and the anion's p down by up to 0.6 in the five where those were compared, while another choice of orbitals often changes a share by 10 to 60% of itself."}, "notes": ["Our DFT code projects the states on free atoms' orbitals, made orthogonal by Löwdin's method, and our own script averages over energy, so counts and shares are approximate.", "A shell's centre is the mean energy of the middle 80% of its filled states, over all its element's atoms, and its marks are the means around their 10% and 90% points. Its count includes its share of the bonds, so a formally empty shell has one too.", "What a shell has below the lowest energy that is counted, as in the 2s bands of N, O and F, is left out, so its count can be short.", "Energies are from the valence-band top, and states are counted down to −12 eV. A shell may have gaps between its marks, so its centre is a mean and needn't be a level. Weight in a distant band can pull a mark far out, and the centre too.", "The U lowers the filled states of the shell that it acts on and raises the empty ones, so these figures depend on its size.", "The shares of the highest filled and the lowest empty state are means over any states that are degenerate with them. Those within 0.3 eV can differ, since a flatter band nearby can outweigh that state.", "The rest of the states lies in shells that aren't named, such as most elements' outer s, or in no orbital, as between the atoms. Most metals' empty p shells aren't projected on, so their neighbours' counts and shares take in part of that weight.", "The remaining notes are on the crystal's structure and ground state.", "In our tests on oxides of divalent Mn or Ni, the gap in r²SCAN with a U was mostly too narrow, by up to 1.8 eV.", "r²SCAN+U can choose the wrong magnetic order, or give one to a crystal that really has none."], "caution": "The crystal's structure or ground state is in some doubt; see the notes after the results.", "structure": {"cell": {"a": 13.422, "b": 9.599, "c": 6.849, "beta": 112.04}, "sites": [["Ni", "4c", 0.25, 0.25, 0], ["V", "8f", 0.1046, 0.0315, 0.1941], ["O", "8f", 0.059, 0.0477, 0.4257], ["O", "8f", 0.1153, 0.3337, 0.7884], ["O", "8f", 0.1269, 0.3954, 0.4157], ["O", "8f", 0.1563, 0.1833, 0.1704], ["O", "8f", 0.2083, 0.0714, 0.8234], ["H", "8f", 0.1018, 0.4296, 0.8197], ["H", "8f", 0.1131, 0.3376, 0.6433], ["H", "8f", 0.1345, 0.326, 0.3177], ["H", "8f", 0.199, 0.43, 0.4939]], "relaxed_in": "r²SCAN+U (U = 2.4 eV on Ni and 1 eV on V)", "starting_structure": "a calculated one from the Materials Project"}, "values": {"filled_shells": {"Ni 3d": {"electrons_per_atom": 8.1, "centre_eV": -2.1, "lower_mark_eV": -4.8, "upper_mark_eV": -0.4}, "V 3d": {"electrons_per_atom": 2.9, "centre_eV": -3.4, "lower_mark_eV": -5.0, "upper_mark_eV": -1.5}, "O 2p": {"electrons_per_atom": 4.9, "centre_eV": -2.93, "lower_mark_eV": -6.3, "upper_mark_eV": -0.8}, "H 1s": {"electrons_per_atom": 0.4, "centre_eV": -6.72, "lower_mark_eV": -7.6, "upper_mark_eV": -3.9}}, "shares_within_0.3_eV_of_the_valence_band_top_percent": {"O 2p": 66, "Ni 3d": 29, "V 3d": 2, "the rest": 3}, "shares_within_0.3_eV_of_the_conduction_band_bottom_percent": {"V 3d": 74, "O 2p": 19, "Ni 3d": 2, "the rest": 4}, "shares_of_the_highest_filled_state_percent": {"O 2p": 69, "Ni 3d": 25, "V 3d": 3, "the rest": 3}, "shares_of_the_lowest_empty_state_percent": {"V 3d": 76, "O 2p": 15, "Ni 3d": 4, "the rest": 4}}, "ground_state": {"method": "r²SCAN+U", "program": "our DFT code", "energy_above_hull_meV_per_atom": 15, "magnetic_order": "antiferromagnetic", "kind_of_order_is_decided_in_this_method": false}, "notes_on_the_results": {"notes": ["The remaining notes are on the crystal's structure and ground state.", "The magnetic order is undecided, since the lowest states are too close to rank with confidence.", "The gap depends on the order: in r²SCAN+U and on the same k-points, another state, with a net moment of 2.0 μB per formula unit, has a gap that is 0.10 eV narrower."]}, "run_times": {"this_property": ["Our DFT code, r²SCAN+U single point with density of states (42 atoms, 4×4×4 k-mesh, 576-point k-mesh for the density of states, spin-polarised): 4.7 min on 16 vCPUs (AMD EPYC)."]}}